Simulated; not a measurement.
{"formula": "CaMgRh", "space_group": "Imma", "property": "plasma frequency and Fermi velocity", "method": {"name": "r²SCAN", "program": "The DFT code and BoltzTraP2 26.3.1", "known_error": "In our tests on 28 metals, its plasma frequencies missed the measured ones by 13% in the median and were mostly too high, most of all in the magnets Fe and FeSn, at 1.7 and 2.6 times the measured."}, "notes": ["BoltzTraP2 interpolated the bands from 729 irreducible k-points. The sums over the Fermi surface are at 300 K, without spin–orbit coupling. The plasma frequency is Drude's, unscreened. All electrons are taken to have one mean free path λ, which isn't calculated. Correlations that make electrons heavier are left out."], "values": {"plasma_frequency_eV": 4.31, "rms_fermi_velocity_1e5_m_per_s": 5.66, "resistivity_times_mean_free_path_1e-16_ohm_m2": 15.6, "lowest_plasma_frequency_eV": 3.65, "highest_plasma_frequency_eV": 4.66, "resistivity_times_mean_free_path_along_best_axis_1e-16_ohm_m2": 14.0, "resistivity_times_mean_free_path_along_worst_axis_1e-16_ohm_m2": 20.2}, "structure": {"cell": {"a": 5.934, "b": 5.937, "c": 7.049}, "sites": [["Ca", "4e", 0, 0.25, 0.6589], ["Mg", "4c", 0.25, 0.25, 0.25], ["Rh", "4a", 0, 0, 0]], "relaxed_in": "r²SCAN", "starting_structure": "a calculated one from the Alexandria database"}, "ground_state": {"method": "r²SCAN", "program": "dft", "energy_above_hull_meV_per_atom": 55, "magnetic_order": "none"}, "notes_on_the_results": {"notes": ["The plasma frequency is 4.66 eV along a, 4.55 along c and 3.65 along b, with a root mean square of 4.31. On their own k-mesh, these sums have 0.46 states per eV and atom at the Fermi level.", "The resistivity times λ is 14.0 × 10⁻¹⁶ Ω m² along c, 14.1 along a and 20.2 along b, with a harmonic mean of 15.6.", "The remaining notes are on the crystal's structure and ground state.", "Another structure of this formula, one from OQMD in space group Pnma, lies 47 meV per atom below the crystal."]}, "run_times": {"this_property": ["r²SCAN single point with band energies (6 atoms, 7×7×7 k-mesh, bands at 102 k-points): 10 s on 4 vCPUs (Intel Xeon).", "r²SCAN single point with band energies, 4 runs (6 atoms, 7×7×7 k-mesh): from 8 s (bands at 320 k-points) to 14 s (bands at 729 k-points) on 16 vCPUs (Intel Xeon), summing to 42 s.", "BoltzTraP2, band interpolation and Boltzmann transport, 3 runs (6 atoms, 5 bands): from 5 s (102 irreducible k-points) to 7 s (729 irreducible k-points) on 4 vCPUs (AMD EPYC), summing to 18 s.", "Together these used 13 vCPU-minutes."]}}